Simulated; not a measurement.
{"formula": "Ba3W2O9", "space_group": "R-3c", "property": "point defect", "of": {"defect": "W vacancy"}, "method": {"name": "r²SCAN supercell at one k-point, searched from several starting structures in PBEsol, relaxed in VASP, given its energies by single points in our DFT code, corrected for its size, and set against HSE06's band edges", "program": "VASP 6.6.1 for the supercells' structures, with our DFT code for their energies, our DFT code for the band edges and the permittivity, and pydefect 0.10.1 for the correction", "known_error": "This sort of defect wasn't checked systematically, but donors' levels deeper than 0.1 eV were 0.4 eV from measured ones on average, and anion vacancies' 0.6 eV; formation energies were 0.5 eV off for Schottky and Frenkel pairs, nearly all in halides, and a like calculation of neutral oxygen vacancies was 0.8 eV off. All those tests but the oxygen vacancies' had VASP's energies for the supercells, and not our DFT code's. The cells weren't relaxed again in our DFT code, which would usually change the energies only slightly. A capture's relaxation and emission peak are more sensitive to that."}, "notes": ["Charges from +4 to −6 were calculated, in a supercell of 56 atoms whose images lie 10.2 Å apart. There, at one mean-value k-point, away from Γ, VASP relaxed 83 defect structures with PBEsol, and then, with r²SCAN, the best at each charge that the defect held. A relaxation stops, often at its first step in the second functional, once it is predicted to gain under 4 meV more in the first or 8 meV in the second, and that gain is counted. One that runs out of steps may have up to 50 meV left. The size correction (after Kumagai and Oba) uses a static permittivity of 17.2 to 18.2 by axis.", "The remaining notes are on the crystal's structure and ground state.", "In a wide-gap oxide of Ti, V, Nb, Ta, Mo or W, the gap in r²SCAN is typically 0 to 15% below the measured edge of absorption, by our tests."], "caution": "Some of these results are doubtful; see the notes after them.", "structure": {"cell": {"a": 10.158, "c": 13.996}, "sites": [["Ba", "18e", 0.3291, 0, 0.25], ["W", "12c", 0, 0, 0.145], ["O", "18e", 0.8549, 0, 0.25], ["O", "36f", -0.0014, 0.1604, 0.0897]], "relaxed_in": "r²SCAN", "starting_structure": "a measured one from the Crystallography Open Database"}, "values": {"host_band_gap_eV": 5.01, "stable_charges": [4, 3, 2, 1, 0, -1, -2, -3, -4, -6], "transition_levels": [{"charges": "+4/+3", "above_valence_band_eV": 0.69, "below_conduction_band_eV": 4.32}, {"charges": "+3/+2", "above_valence_band_eV": 0.97, "below_conduction_band_eV": 4.04}, {"charges": "+2/+1", "above_valence_band_eV": 1.36, "below_conduction_band_eV": 3.65}, {"charges": "+1/0", "above_valence_band_eV": 1.71, "below_conduction_band_eV": 3.3}, {"charges": "0/-1", "above_valence_band_eV": 2.08, "below_conduction_band_eV": 2.93}, {"charges": "-1/-2", "above_valence_band_eV": 2.89, "below_conduction_band_eV": 2.12}, {"charges": "-2/-3", "above_valence_band_eV": 3.19, "below_conduction_band_eV": 1.82}, {"charges": "-3/-4", "above_valence_band_eV": 3.4, "below_conduction_band_eV": 1.61}, {"charges": "-4/-6", "above_valence_band_eV": 3.51, "below_conduction_band_eV": 1.5}], "formation_energy_with_fermi_level_at_valence_band_top_eV": {"+4": 0.39, "+3": 1.08, "+2": 2.04, "+1": 3.4, "0": 5.11, "-1": 7.19, "-2": 10.08, "-3": 13.27, "-4": 16.67, "-5": 20.32, "-6": 23.7}, "formation_energy_with_fermi_level_in_mid_gap_eV": null, "growth_for_these_energies": {"favours_the_defect": "most", "chemical_potentials_from_elements_at_0_K_eV": {"W": -7.61}, "in_equilibrium_with": ["O₂ gas at 1000 K and 1 bar", "solid Ba₂WO₅ from the Materials Project"]}, "opposite_growth": {"chemical_potentials_from_elements_at_0_K_eV": {"W": 0.0}, "in_equilibrium_with": ["elemental W"], "adds_to_formation_energy_eV": 7.61}, "unpaired_electrons": {"+4": 2, "+3": 1, "+2": 0, "+1": 1, "0": 0, "-1": 1, "-2": 0, "-3": 1, "-4": 0, "-6": 0}}, "ground_state": {"method": "r²SCAN", "program": "our DFT code", "energy_above_hull_meV_per_atom": 0, "magnetic_order": "none"}, "notes_on_the_results": {"notes": ["Aligned by the mean electrostatic potential, HSE06's valence-band top lies 0.76 eV below r²SCAN's, and its conduction-band bottom 0.43 eV above r²SCAN's, whose gap is 3.82 eV with the supercell's settings. These values leave out spin–orbit coupling, which narrows the ground state's gap by 0.05 eV. Unless it is said below, a deep level stays put while those edges move, so its depth changes by that edge's shift.", "The formation energies and levels are from single points in our DFT code with r²SCAN, at the same k-point, on the structures that VASP relaxed: the perfect cell's and the defect's at charges of +4, +3, +2, +1, 0, −1, −2, −3, −4, −5 and −6. The elements' energies are our DFT code's too, as the chemical potentials are. The structures, the spins, the orbitals that decide which states count and the relaxation that follows a capture are VASP's. So are r²SCAN's own gap and band edges above, and the energy by which the perfect crystal traps a carrier, which therefore compares only roughly with the energies here.", "The level (−4/−6) takes more than one electron at once (negative U), and there the charge −5 lies 0.14 eV higher.", "At a charge of −6, its 6 nearest O (at first 1.81 to 2.08 Å away) move by 0.2 to 0.6 Å outwards. At a charge of −4, one O atom nearby moves 1.9 Å, and then has 1 O at 1.49 Å. At a charge of −3, with one unpaired electron and 84% of the atoms' spin on two O, one O atom nearby moves 1.8 Å, and then has 1 O at 1.43 Å. At a charge of −2, one O atom nearby moves 1.9 Å, into the empty site, and then has 2 O at 1.48 Å. At a charge of −1, with one unpaired electron and 93% of the atoms' spin on three O, one O atom nearby moves 1.8 Å, into the empty site, and then has 2 O at 1.37 Å.", "At a charge of +4 at least one starting structure didn't settle, or rearranged the whole cell, and is left out. At a charge of −4 or above, the vacancy's holes can bond the anions around it in many ways. So further starting structures brought those anions together, or moved one towards the empty site. The most promising new structures, if any, were also relaxed in r²SCAN, and count where it finds them clearly lower. A still lower one isn't ruled out. At a charge of −6 the correction for the cell's size is 6.1 eV. It takes the charge as a point, and hasn't been tested here at so high a charge, so what rests on that state is less sure than usual.", "O₂ is taken as no richer than at 1000 K and 1 bar, and all else is at 0 K. With the Fermi level less than 1.06 eV below the conduction-band bottom its energy is below zero, so it would form until it had pushed the Fermi level back.", "The size correction reaches 6.1 eV, so the energy at a charge of −3, −4, −5 and −6 is less sure. The level (+4/+3) lies inside r²SCAN's own valence band, and would leave the gap if it moved with that edge to HSE06's. By this method, the last hole at a charge of +4 and +3 is bound hardly more deeply, if at all, than one that traps itself in the perfect crystal, which gains 0.82 eV with its self-interaction avoided. So it may belong or pass to the host, and those charges may not be stable. The charge −3 is stable by only 0.10 eV, which is within this method's error, so it may not be stable at all. Its structure at a charge of +4, +3, +2, +1 and 0 isn't described here, and may differ by bonds that are broken or made. Only the nearest neighbours are listed, so longer bonds may be left out. In such a compound of W, HSE06's gap may be too wide as well as too narrow, and the levels' depths err with it. The edges' error also passes into the formation energies of charged states, and of those with a shallow or localised carrier.", "At some charges this defect may be lower with a carrier that traps itself beside it, since such a trap wasn't sought at every charge. So the values that this is likeliest to change aren't given, and the others are for the structures that were found."]}, "run_times": {"this_property": ["Our DFT code, HSE06 single point with band energies (28 atoms, 3×3×3 k-mesh, bands at 2 k-points): 1.7 min on 16 vCPUs (AMD EPYC).", "Our DFT code, r²SCAN single point with band energies (28 atoms, 54 k-points, bands at 4 k-points): 16 s on 4 vCPUs (AMD EPYC).", "Our DFT code, r²SCAN DFPT Γ-point phonons, permittivity and Born charges with their ground state (28 atoms, 3×3×3 k-mesh, further k-points of its own for the field's response): 56 s on 16 vCPUs (AMD EPYC).", "pydefect, finite-size charge corrections, 92 runs: 1 to 4 s each on 4 vCPUs, summing to 3.5 min.", "Our DFT code, r²SCAN single point, 12 runs (1 k-point): from 19 s (55 atoms, charged cell) to 43 s (55 atoms, spin-polarised, charged cell) on 4 vCPUs (Intel Xeon), summing to 5.9 min.", "Its runs, timed or not, include those on the perfect crystal, and any on an element, but not those behind its hull of competing phases."]}}